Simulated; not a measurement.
{"formula": "BaAuAl2", "space_group": "Cmcm", "property": "orbital make-up of the electronic states", "method": {"name": "r²SCAN, with Löwdin's projections of the states", "program": "our DFT code", "known_error": "In our tests on 61 crystals, our DFT code and VASP agreed within 0.05 eV on a centre and 1 point on a share nine times in ten, but another choice of orbitals often changes a share by 10 to 60% of itself, and typically moves a centre by 0.1 eV, or by 0.3 for an early metal's d and 0.7 for a metal's p."}, "notes": ["Our DFT code projects the states on free atoms' orbitals, made orthogonal by Löwdin's method, and our own script averages over energy, so counts and shares are approximate.", "A shell's centre is the mean energy of the middle 80% of its filled states, over all its element's atoms, and its marks are the means around their 10% and 90% points. Its count includes its share of the bonds, so a formally empty shell has one too.", "Energies are from the Fermi level, and states are counted down to −12 eV, or −17 for Ba 5p and Al 3p. A shell may have gaps between its marks, so its centre is a mean and needn't be a level. Weight in a distant band can pull a mark far out, and the centre too.", "Densities of states are of both spins, and are converged to about 5%, except beside narrow peaks and in dips. Those at the Fermi level are averaged over about 0.1 eV, so beside a steep edge they take in its tail.", "The rest of the states lies in shells that aren't named, such as most elements' outer s, or in no orbital, as between the atoms. Most metals' empty p shells aren't projected on, so their neighbours' counts and shares take in part of that weight.", "The empty d shell of Ba is projected on for the shares, and not for the counts.", "The d shell of Ba is wide enough to take in part of the neighbours' states, so its weight at the Fermi level can be too high.", "These states are calculated without spin–orbit coupling, which would split Au 5d and Ba 5p."], "values": {"filled_shells": {"Ba 5p": {"electrons_per_atom": 6.0, "centre_eV": -13.9, "lower_mark_eV": -14.3, "upper_mark_eV": -13.5}, "Au 5d": {"electrons_per_atom": 9.6, "centre_eV": -5.69, "lower_mark_eV": -6.7, "upper_mark_eV": -4.5}, "Al 3p": {"electrons_per_atom": 2.6, "centre_eV": -2.78, "lower_mark_eV": -7.5, "upper_mark_eV": -0.4}}, "states_at_the_fermi_level_per_eV_per_atom": 0.41, "mean_states_per_eV_per_atom_in_ranges_from_the_fermi_level": {"−1.5 to 0 eV": 0.52, "−0.3 to 0 eV": 0.47, "0 to 0.3 eV": 0.37, "0 to 1.5 eV": 0.36}, "shares_at_the_fermi_level_percent": {"Al 3p": 47, "Ba 5d": 34, "Au 5d": 5, "the rest": 14}, "states_at_the_fermi_level_per_eV_per_atom_of_its_element": {"Ba 5d": 0.56, "Au 5d": 0.079, "Al 3p": 0.39}}, "structure": {"cell": {"a": 4.327, "b": 12.662, "c": 7.417}, "sites": [["Ba", "4c", 0, 0.046, 0.25], ["Au", "4c", 0, 0.7742, 0.25], ["Al", "8f", 0, 0.3174, 0.0635]], "relaxed_in": "r²SCAN", "starting_structure": "a calculated one from the Alexandria database"}, "ground_state": {"method": "r²SCAN", "program": "our DFT code", "energy_above_hull_meV_per_atom": 0, "magnetic_order": "none"}, "notes_on_the_results": {"notes": ["Within 1.5 eV of the Fermi level the density of states, per eV and atom and averaged over about 0.1 eV, is highest (0.65) at −1.30 eV. It stays above half of that from −2.12 to +0.47 eV, which reaches beyond those 1.5 eV. Within 1.5 eV of the Fermi level it is lowest (0.29) at +0.65 eV."]}, "run_times": {"this_property": ["Our DFT code, r²SCAN single point with density of states, 2 runs (8 atoms, 405 k-points, 2,304-point k-mesh for the density of states): 24 to 25 s each on 16 vCPUs (AMD EPYC).", "Of these, the runs added for the analysis of the shells (methods run: r²SCAN) used 6.4 vCPU-minutes.", "Of these, the runs added for the analysis of the Fermi level (methods run: r²SCAN) used 6.7 vCPU-minutes.", "A calculation may also rest on runs that weren't added for it."]}}